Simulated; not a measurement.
{"formula": "Pu6P5Cl", "space_group": "C2/m", "property": "magnetic ground state among collinear orders", "method": {"name": "r²SCAN", "program": "dft", "known_error": "On compounds of Ce, Yb and the actinides in our tests, it told rightly whether a magnet has a net moment or is an antiferromagnet in 29 of 41, and gave moments to 30 of 43 that have no magnetic order."}, "notes": ["The moments are spins alone, and a site's is that within a sphere whose radius is about 0.4 of its atom's shortest bond.", "A label such as Pu1 counts that element's sites, in the structure's order.", "The values with spin–orbit coupling rest on a further run, with no atom moved and the spins started along c. All the others leave it out. A small change in an actinide's spin doesn't show that the coupling matters little.", "A partly filled 5f shell has several states in r²SCAN, and a calculation can end in one that is up to 0.1 eV per atom above the lowest, with another gap and another ranking of the magnetic orders. In our tests, r²SCAN's volumes for metals with moments on plutonium ran from 6% too small to 10% too large.", "The moments on plutonium are the spins alone, without the orbital moment, which opposes the spin and is usually as large or larger. The real moments on plutonium, and their order, may be quite different, and in many such metals they vanish. With five 5f electrons plutonium's real moment is about 1 μB at most, and with six it is zero, so a larger spin here doesn't mean a larger real moment.", "DFT can miss strong correlation in the 5f bands of plutonium, so the real states at the Fermi level may be quite different.", "r²SCAN can give a metal moments that are too large, or that the real one lacks, and can choose the wrong order."], "caution": "Some of these results are doubtful; see the notes after them.", "values": {"magnetic_order": "antiferromagnetic", "kind_of_order_is_decided_in_this_method": false, "net_moment_μB_per_formula_unit": 0.0, "site_moments_μB": {"Pu1": [4.73, -4.73], "Pu2": [4.76, -4.76], "P1": [0.15, -0.15], "P2": [0.15, -0.15]}, "with_spin_orbit": {"sizes_of_spin_moments_μB": {"Pu": 4.52, "P": {"from": 0.0, "to": 0.14}}, "net_spin_moment_μB_per_formula_unit": 0.2}, "without_it_on_the_same_k_points": {"sizes_of_spin_moments_μB": {"Pu": 4.74, "P": {"from": 0.0, "to": 0.16}}, "net_spin_moment_μB_per_formula_unit": 0.04}, "list_of_orders": [{"order": "parallel spins", "energy_meV_per_magnetic_atom": 0}, {"order": "the ground state's order (spins opposed in none of the Pu2–Pu2 pairs at 3.98 Å, none of the Pu1–Pu2 pairs at 4.01 Å, none of the Pu2–Pu2 pairs at 4.02 Å, all at 4.04 Å, all at 5.89 Å and all of the Pu1–Pu1 pairs at 5.90 Å)", "energy_meV_per_magnetic_atom": 3.1}, {"order": "spins opposed in 1/4 of the Pu2–Pu2 pairs at 3.98 Å, 1/4 of the Pu1–Pu2 pairs at 4.01 Å, half of the Pu2–Pu2 pairs at 4.02 Å, half at 4.04 Å, all at 5.89 Å and all of the Pu1–Pu1 pairs at 5.90 Å", "energy_meV_per_magnetic_atom": 10.2}]}, "structure": {"cell": {"a": 7.003, "b": 12.122, "c": 7.075, "beta": 109.36}, "sites": [["Pu", "4i", 0.2447, 0, 0.7568], ["Pu", "8j", 0.2448, 0.1701, 0.2449], ["P", "2a", 0, 0, 0], ["P", "4g", 0, 0.335, 0], ["P", "4h", 0, 0.1661, 0.5], ["Cl", "2d", 0, 0.5, 0.5]], "relaxed_in": "r²SCAN", "starting_structure": "a calculated one from the Alexandria database"}, "ground_state": {"method": "r²SCAN", "program": "dft", "energy_above_hull_meV_per_atom": 0}, "notes_on_the_results": {"notes": ["By their coarse meshes of k-points, the list's energies can be several meV off.", "The magnetic order is undecided, since the lowest states are too close to rank with confidence. One of them has a net moment of 31.5 μB per formula unit, and the values are for another. Spins are parallel out to 4.06 Å, and opposed in all of the Pu2–Pu2 pairs at 4.08 Å and in all of the Pu1–Pu1 pairs at 4.09 Å. The spins form (001) layers 3.3 to 3.4 Å apart, two up and two down. The pairs that Cl bridges at over 140° are Pu–Cl–Pu at 5.85 Å (180°) and 5.88 Å (180°), all opposed.", "This is the lowest state found from 28 collinear starts. The list's distances and energies, per Pu, are from rougher runs with fewer k-points, on the structure relaxed from parallel spins. With the two compared states relaxed and with the full k-points, this state lies 0.4 meV per Pu below parallel spins. The list leaves out further states, from +18.0 up.", "Spin–orbit coupling takes the ground state's density of states at the Fermi level from 0.86 to 1.05 per eV per atom. So large a change may come from a sharp peak, and is then unreliable."]}}